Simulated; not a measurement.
{"formula": "Hf2WAu", "space_group": "P4/mmm", "property": "optical response and colour of a metal", "method": {"name": "r²SCAN", "program": "dft", "known_error": "In our tests on 21 metals, its reflectance near 633 nm missed the measured one by 4 percentage points in the median, but by 19 to 28 in copper, TiN and AuAl₂, and in an earlier test by 38 in VN."}, "notes": ["The spectrum is that of independent particles, without local fields or spin–orbit coupling. The free electrons' damping isn't calculated, but taken as 0.1 eV. The transitions between bands are smeared by 0.1 eV, and their lifetimes, which would smooth peaks and dips, are left out.", "A reflectance is a flat surface's at normal incidence, and the colour is that of its mirror reflection in daylight. They and ε are means over polarisations. The film is free-standing and has that mean ε, and the sunlight is AM1.5G. The sphere is far smaller than the wavelength, and a value for a range is a mean over photon energy. The dip is the lowest clear local minimum from 390 to 750 nm, and its place is only rough.", "r²SCAN puts the filled d bands of Au too high, so any transitions from them begin too low, in a true metal by some tenths of an eV.", "The lowest plasmon is taken as the first energy at which ε₁ rises through zero with an ε₂ under 2, or under 5 if that zero is sharp. The strongest peak of energy loss can lie far higher. Over 8 eV ε₁ often grazes zero, so the plasmon can be many eV wide, and another zero could have counted. Its energy hasn't been tested against measurement."], "structure": {"cell": {"a": 3.373, "c": 6.615}, "sites": [["Hf", "2g", 0, 0, 0.2361], ["W", "1c", 0.5, 0.5, 0], ["Au", "1d", 0.5, 0.5, 0.5]], "relaxed_in": "r²SCAN", "starting_structure": "a calculated one from the Alexandria database"}, "values": {"unscreened_plasma_energy_of_free_electrons_eV": 4.92, "least_unscreened_plasma_energy_over_polarisations_eV": 4.6, "polarisation_of_plasmon_and_onset": "none, as they are those of the mean ε", "lowest_plasmon_eV": 14.8, "interband_onset_eV": null, "reflectance_percent": {"450 nm": 51, "550 nm": 47, "633 nm": 47, "650 nm": 47}, "permittivity_at_633_nm": {"ε1": 3.1, "ε2": 15}, "dip_in_reflectance": {"wavelength_nm": 580, "reflectance_percent": 44}, "interband_ε2": {"0.5 eV": 58, "0.75 eV": 35, "1 eV": 22, "1.25 eV": 20, "1.5 eV": 18, "2 eV": 14, "3 eV": 16, "5 eV": 11}, "colour_CIELAB": {"L*": 74, "a*": -1, "b*": -4, "C*": 4}, "sunlight_absorbed_by_an_opaque_piece_percent": 44, "daylight_through_a_10_nm_film_percent": 26, "width_of_hyperbolic_range_eV": 0.0, "absorption_of_a_small_sphere_in_water_um2_per_um3": {"400 to 700 nm": 13, "700 to 1350 nm": 6.9}, "mean_interband_ε2_from_800_to_2500_nm": 28}, "ground_state": {"method": "r²SCAN", "program": "dft", "energy_above_hull_meV_per_atom": 103, "magnetic_order": "none"}, "notes_on_the_results": {"notes": ["The free electrons' plasma energy is 4.92 eV (5.1 across c and 4.6 along c). The mean ε₁ first rises through zero at 1.49 eV, but with an ε₂ of 19 that is too damped to count as a plasmon. The lowest zero that is sharp, or has little loss, is the plasmon at 14.80 eV.", "Up to 8 eV, the mean ε₂ of the transitions between bands has a local peak of 19 at 2.4 eV. It is already over 1 at 0.3 eV, the lowest energy that is looked at, so no onset is given. A clear window, in which it stays under 1 just above the plasmon, is looked for only where the plasmon lies under 5 eV.", "At 633 nm, depending on the polarisation, it reflects 49% across c and 41% along c, a contrast of 8 points.", "Between 0.5 and 5 eV, a small sphere of it in water absorbs with its most prominent peak at 2.03 eV, where its cross-section for each volume is 11 μm² per μm³ and ε is 2.4 + 15i for the polarisation that absorbs most. By 5 eV that cross-section has risen further, to 44. The sphere's plasmon needs ε₁ near −3.5 and a small ε₂.", "From 4.28 eV to 4.58 eV, ε₁ is negative for one polarisation and positive for another, and that is the widest of several such stretches. But to count as hyperbolic it has to be larger in size than ε₂ in both, and no such range is 0.05 eV wide. Within that stretch it comes nearest at 4.49 eV, where ε is 0.52 + 12i across c and −0.59 + 14i along c."]}, "run_times": {"this_property": ["r²SCAN single point with independent-particle optics (4 atoms, 810 k-points, 405-point k-mesh for the optics, 82 bands, k·p interpolation between the k-points): 38 s on 4 vCPUs (Intel Xeon)."]}}